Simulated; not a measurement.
{"formula": "HfZr3As2P2", "space_group": "P3m1", "property": "relaxed structure and formation energy", "method": {"name": "r²SCAN", "program": "dft", "known_error": "On compounds other than oxides and halides in our tests, it missed measured formation enthalpies by 0.06 eV per atom and volumes by 1.6% on average. Its competing phases and elements may have used any of our builds. Put on one zero, their energies agreed within 0.13 meV per atom in nine of ten, but about one magnetic run in fifty ended in another state."}, "notes": ["A learned potential took the relaxation's first steps, and DFT finished it. No distortion of lower symmetry was looked for, except any that an order of spins or orbitals brings, so the crystal may be unstable against one.", "The values with spin–orbit coupling rest on a further run, with no atom moved. All the others leave it out.", "The hull is built from a list of measured and predicted phases of these elements, in the same method. Most of those were relaxed by a learned potential and then loosely by DFT, which in a few left the potential's cell as it was.", "In our tests the cohesive energies of 22 transition metals missed by 0.4 eV per atom on average, and a compound carries its elements' errors in proportion.", "The states at the Fermi level are averaged over about 0.1 eV.", "A label such as Zr1 counts that element's sites, in the structure's order.", "Our list of phases has no other structure of this formula, so none was compared."], "structure": {"cell": {"a": 3.747, "c": 12.681}, "sites": [["Hf", "1a", 0, 0, 0], ["Zr", "1a", 0, 0, 0.2749], ["Zr", "1b", "1/3", "2/3", 0.4994], ["Zr", "1b", "1/3", "2/3", 0.777], ["As", "1a", 0, 0, 0.6385], ["As", "1b", "1/3", "2/3", 0.1352], ["P", "1c", "2/3", "1/3", 0.3871], ["P", "1c", "2/3", "1/3", 0.8908]], "relaxed_in": "r²SCAN", "before_relaxation": {"source": "a calculated one from the Open Quantum Materials Database", "space_group": "P3m1", "cell": {"a": 3.749, "c": 12.753}, "sites": [["Hf", "1a", 0, 0, 0], ["Zr", "1a", 0, 0, 0.2763], ["Zr", "1b", "1/3", "2/3", 0.4995], ["Zr", "1b", "1/3", "2/3", 0.7773], ["As", "1a", 0, 0, 0.6386], ["As", "1b", "1/3", "2/3", 0.1359], ["P", "1c", "2/3", "1/3", 0.3881], ["P", "1c", "2/3", "1/3", 0.8909]]}}, "values": {"formation_energy_eV_per_atom": -1.464, "energy_above_hull_meV_per_atom": 0, "cohesive_energy_eV_per_atom": 5.96, "band_gap_eV": 0.0, "states_at_fermi_level_per_eV_per_atom": 0.26, "unenhanced_sommerfeld_coefficient_mJ_per_K2_per_mol_of_atoms": 0.62, "density_g_per_cm3": 7.15, "volume_Å3_per_atom": 19.28, "magnetic_order": "none", "formation_energy_with_spin_orbit_eV_per_atom": -1.464, "band_gap_with_spin_orbit_eV": 0.0, "states_at_fermi_level_with_spin_orbit_per_eV_per_atom": 0.26, "dimensions_of_bonding": 3, "is_polar": true, "nearest_neighbours_Å": {"Hf–P": 2.57, "Zr–P": 2.59, "Hf–As": 2.76, "Zr–As": 2.79}, "neighbours": {"Hf": "3 P at 2.57 Å, 3 As at 2.76 Å, 4 Zr (1 at 3.49 and 3 at 3.56 Å) and 6 Hf at 3.75 Å [HfP₃As₃ octahedron, angles 86 to 94°]", "Zr1": "3 P at 2.59 Å, 3 As at 2.80 Å, 1 Hf at 3.49 Å and 9 Zr (3 at 3.58 and 6 at 3.75 Å) [ZrP₃As₃ octahedron, angles 84 to 93°]", "Zr2": "3 P at 2.59 Å, 3 As at 2.79 Å and 10 Zr (1 at 3.52, 3 at 3.58 and 6 at 3.75 Å) [ZrP₃As₃ octahedron, angles 84 to 93°]", "Zr3": "3 P at 2.60 Å, 3 As at 2.79 Å, 7 Zr (1 at 3.52 and 6 at 3.75 Å) and 3 Hf at 3.56 Å [ZrP₃As₃ octahedron, angles 84 to 92°]", "As1": "6 Zr at 2.79 Å", "As2": "3 Hf at 2.76 Å and 3 Zr at 2.80 Å", "P1": "6 Zr at 2.59 Å", "P2": "3 Hf at 2.57 Å and 3 Zr at 2.60 Å"}, "lowest_mixture_of_other_formulas": [{"formula": "Zr2AsP", "space_group": "P6_3/mmc", "share_of_atoms": 0.5, "formation_energy_eV_per_atom": -1.499, "structure_is_by_analogy": true}, {"formula": "HfZrAsP", "space_group": "P6_3mc", "share_of_atoms": 0.5, "formation_energy_eV_per_atom": -1.429, "structure_is_from": "OQMD"}], "energy_above_that_mixture_meV_per_atom": 0}, "notes_on_the_results": {"notes": ["Through its 3 As and 3 P, Hf shares a face with 1 Zr, edges with 6 Hf and 3 Zr, and corners with 9 Zr. Through its 3 As and 3 P, Zr1 shares a face with 1 Hf, edges with 9 Zr, and corners with 6 Hf and 3 Zr (Zr–P–Zr 180°). Through its 3 As and 3 P, Zr2 shares a face with 1 Zr, edges with 9 Zr, and corners with 9 Zr (Zr–As/P–Zr 134 to 180°). Through its 3 As and 3 P, Zr3 shares a face with 1 Zr, edges with 3 Hf and 6 Zr, and corners with 3 Hf and 6 Zr (Zr–As–Zr 134°).", "The formation energy is relative to hcp Hf, ω-Zr (lower in r²SCAN than its usual form), black As (not its usual form) and black P (measured enthalpies usually start from red P or else from white P, which lies higher).", "No lower state came from starting with parallel spins.", "Its electrons could fill whole bands, but these overlap the next by at least 0.99 eV."]}, "run_times": {"relaxation_and_ground_state": ["The learned potential PET-MAD, first guess at the structure, which DFT may not use (8 atoms): 19 s on 4 vCPUs (Intel Xeon).", "r²SCAN single point, 5 runs (8 atoms): from 12 s (225 k-points, light settings) to 22 s (676 k-points) on 4 vCPUs (AMD EPYC), summing to 72 s.", "r²SCAN relaxation (8 atoms, 300 k-points, 4 steps): 9 s on 16 vCPUs (AMD EPYC).", "r²SCAN single point with band energies (8 atoms, 324 k-points, bands at 184 k-points): 14 s on 16 vCPUs (AMD EPYC).", "r²SCAN single point with density of states (8 atoms, 144 k-points, 1,152-point k-mesh for the density of states): 21 s on 4 vCPUs (AMD EPYC).", "r²SCAN+SOC single point with density of states (8 atoms, 144 k-points, 1,152-point k-mesh for the density of states): 28 s on 16 vCPUs (AMD EPYC).", "Together these used 21 vCPU-minutes."]}}